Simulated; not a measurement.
{"formula": "Tm", "space_group": "P6_3/mmc", "property": "the elastic constants, and the bulk, shear and Young's moduli", "method": {"name": "small strains, starting from the crystal as relaxed in LAK", "program": "VASP 6.6.1", "run_in": "LAK", "as_run": ["VASP strained the relaxed crystal, in LAK."], "in_general": "The cell is strained slightly along each independent direction, its atoms are relaxed, and the elastic constants are read from the stresses, in the ground state's own method and magnetic order. The moduli are Hill's means for a dense polycrystal at 0 K. They say how a perfect crystal gives at first, and nothing of when it yields or breaks. Our DFT code, VASP or ABINIT gives the forces and stresses, and our own scripts fit the constants to them. Outside our DFT code they also relax the atoms, and they correct VASP's stress for its cutoff.", "caveats": ["Our PAW files hold the 4f electrons of Tm in the core, as those of a trivalent ion, so its 4f moments and levels are left out unless a method treats that shell by name."]}, "notes": ["VASP strained the relaxed crystal, in LAK."], "values": {"bulk_modulus_in_GPa": 48, "shear_modulus_in_GPa": 34, "Young's_modulus_in_GPa": 83}, "structure": {"cell": {"a": 3.574, "c": 5.778}, "sites": [["Tm", "2c", "1/3", "2/3", 0.25]], "relaxed_in": "LAK", "starting_structure": "a measured one from the Crystallography Open Database"}, "notes_on_the_results": {"notes": ["Elastic constants in GPa (atoms relaxed under strains of about 2%, x along a and y in the plane of a and b): C₁₁ = 95.3, C₁₂ = 34.0, C₁₃ = 16.4, C₃₃ = 110, C₄₄ = 32.8.", "A polycrystal, by Hill's mean: bulk modulus 48.3 GPa, shear modulus 34.4 GPa, Young's modulus 83.4 GPa, Poisson's ratio 0.21."]}, "run_times": {"this_calculation": ["The learned potential PET-OMat, finite-difference Hessian to precondition DFT's relaxation, 5 runs (2 atoms): 1 to 12 s each on 4 vCPUs (AMD EPYC), summing to 27 s.", "VASP, LAK relaxation in a fixed cell for the elastic constants, 3 runs (2 atoms, 7,406 k-points, spin-polarised, 1 step): 2.0 to 3.2 min each on 16 vCPUs, summing to 7.5 min.", "VASP, LAK relaxation in a fixed cell for the elastic constants, 2 runs (2 atoms, 7,406 k-points, spin-polarised, 3 steps): 28 to 29 min each on 32 vCPUs (AMD EPYC).", "Together these used 33 vCPU-hours."]}}